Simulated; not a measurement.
{"formula": "Y12Co6Sb", "space_group": "Im-3", "property": "orbital make-up of the electronic states", "method": {"name": "r²SCAN, with Löwdin's projections of the states", "program": "our DFT code", "known_error": "In our tests on 61 crystals, our DFT code and VASP agreed within 0.05 eV on a centre and 1 point on a share nine times in ten, but another choice of orbitals often changes a share by 10 to 60% of itself, and typically moves a centre by 0.1 eV, or by 0.3 for an early metal's d and 0.7 for a metal's p."}, "notes": ["Our DFT code projects the states on free atoms' orbitals, made orthogonal by Löwdin's method, and our own script averages over energy, so counts and shares are approximate.", "A shell's centre is the mean energy of the middle 80% of its filled states, over all its element's atoms, and its marks are the means around their 10% and 90% points. Its count includes its share of the bonds, so a formally empty shell has one too.", "Energies are from the Fermi level, and states are counted down to −12 eV, or −17 for Y 4d, Sb 5s and Sb 5p. A shell may have gaps between its marks, so its centre is a mean and needn't be a level. Weight in a distant band can pull a mark far out, and the centre too.", "Densities of states are of both spins, and are converged to about 5%, except beside narrow peaks and in dips. Those at the Fermi level are averaged over about 0.1 eV, so beside a steep edge they take in its tail.", "The rest of the states lies in shells that aren't named, such as most elements' outer s, or in no orbital, as between the atoms. Most metals' empty p shells aren't projected on, so their neighbours' counts and shares take in part of that weight.", "The d shell of Y is wide enough to take in part of the neighbours' states, so its weight in the filled states and at the Fermi level can be too high.", "These states are calculated without spin–orbit coupling, which would split Sb 5p.", "The remaining notes are on the crystal's structure and ground state.", "r²SCAN puts the magnetic metals Cr, Fe and Co too low in energy beside many of their compounds, so one that has been made can seem unstable, most of all where that element is among its competing phases.", "r²SCAN can give a metal moments that are too large, or that the real one lacks, and can choose the wrong order."], "values": {"filled_shells": {"Y 4d": {"electrons_per_atom": 2.1, "centre_eV": -1.55, "lower_mark_eV": -3.3, "upper_mark_eV": -0.3}, "Co 3d": {"electrons_per_atom": 7.9, "centre_eV": -1.8, "lower_mark_eV": -3.0, "upper_mark_eV": -0.7}, "Sb 5s": {"electrons_per_atom": 1.6, "centre_eV": -9.81, "lower_mark_eV": -9.9, "upper_mark_eV": -8.6}, "Sb 5p": {"electrons_per_atom": 3.9, "centre_eV": -3.09, "lower_mark_eV": -3.9, "upper_mark_eV": -1.5}}, "states_at_the_fermi_level_per_eV_per_atom": 0.52, "mean_states_per_eV_per_atom_in_ranges_from_the_fermi_level": {"−1.5 to 0 eV": 1.21, "−0.3 to 0 eV": 0.68, "0 to 0.3 eV": 0.52, "0 to 1.5 eV": 1.04}, "shares_at_the_fermi_level_percent": {"Y 4d": 63, "Co 3d": 21, "Sb 5p": 1, "the rest": 16}, "states_at_the_fermi_level_per_eV_per_atom_of_its_element": {"Y 4d": 0.52, "Co 3d": 0.34, "Sb 5s": 0.006, "Sb 5p": 0.093}}, "structure": {"cell": {"a": 9.729}, "sites": [["Y", "24g", 0, 0.1946, 0.3036], ["Co", "12e", 0.1109, 0, 0.5], ["Sb", "2a", 0, 0, 0]], "relaxed_in": "r²SCAN", "starting_structure": "a calculated one from the Alexandria database"}, "ground_state": {"method": "r²SCAN", "program": "our DFT code", "energy_above_hull_meV_per_atom": 16, "magnetic_order": "ferrimagnetic"}, "notes_on_the_results": {"notes": ["Within 1.5 eV of the Fermi level the density of states, per eV and atom and averaged over about 0.1 eV, is highest (1.81) at −1.40 eV. It stays above half of that from −2.53 to −0.33 eV, which reaches beyond those 1.5 eV. Within 1.5 eV of the Fermi level it is lowest (0.51) at +0.05 eV."]}, "run_times": {"this_property": ["Our DFT code, r²SCAN single point with density of states (19 atoms, 5×5×5 k-mesh, 10×10×10 k-mesh for the density of states, spin-polarised): 1.9 min on 16 vCPUs (Intel Xeon)."]}}